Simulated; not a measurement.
{"formula": "TaBr2F2", "space_group": "Immm", "property": "spin–orbit splittings at the band edges", "method": {"name": "r²SCAN with spin–orbit coupling", "program": "dft", "known_error": "In our tests on 11 semiconductors with no atom heavier than tellurium, r²SCAN's split-off energies were typically 5% under the measured ones (in Carrier and Wei, arXiv:cond-mat/0403409), while its gaps are usually too narrow, and its spin splittings have had only one test against measurement (Sakano et al., arXiv:1205.3005)."}, "notes": ["The bands, and so the gap, were made self-consistent with spin–orbit coupling, with no atom moved.", "The crystal has an inversion, which with time reversal keeps every level twofold, so no band's spins are split.", "Coordinates of k are in the reciprocal axes of the conventional cell.", "The remaining notes are on the crystal's structure and ground state.", "The gap of a halide in r²SCAN+rVV10 is typically 25 to 35% too narrow, by our tests."], "structure": {"cell": {"a": 6.923, "b": 7.771, "c": 7.871}, "sites": [["Ta", "4e", 0.2136, 0, 0], ["Br", "4i", 0, 0, 0.2651], ["Br", "4j", 0.5, 0, 0.2245], ["F", "8n", 0.2261, 0.2415, 0]], "relaxed_in": "r²SCAN+rVV10", "starting_structure": "a calculated one from the Open Quantum Materials Database"}, "values": {"r²SCAN_gap_without_the_coupling_eV": 2.25, "r²SCAN_gap_with_the_coupling_eV": 2.21, "valence_top_at": "near k = (0, 0.1, 0.52)", "conduction_bottom_at": "Γ", "valence_spin_splitting_meV": 0, "valence_spin_splitting_coefficient_α_eV_Å": 0, "conduction_spin_splitting_meV": 0, "conduction_spin_splitting_coefficient_α_eV_Å": 0}, "ground_state": {"method": "r²SCAN+rVV10", "program": "dft", "energy_above_hull_meV_per_atom": 0, "magnetic_order": "none"}, "notes_on_the_results": {"notes": ["Without the coupling, neither edge is a threefold level that lies clear of the other bands, so no split-off energy is given."]}, "run_times": {"this_property": ["r²SCAN single point, 2 runs (10 atoms): 7 s (45 k-points) and 11 s (192 k-points) on 4 vCPUs (Intel Xeon).", "r²SCAN single point with band energies, 2 runs (10 atoms, 45 k-points): 5 s (bands at 11 k-points) and 17 s (bands at 52 k-points) on 4 vCPUs.", "r²SCAN+SOC single point with band energies (10 atoms, 45 k-points, with a search for the band edges over many further k-points): 22 s on 16 vCPUs (Intel Xeon).", "Together these used 8.5 vCPU-minutes."]}}